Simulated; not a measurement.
{"series": "Capture at the (0/-1) level of Li_Ga in wurtzite GaN, alone and with a neighbouring defect", "what_changes": "the neighbour", "about": "These values are gathered from the members' own records, and the series may have further members that aren't given here. A pair of members is compared in the methods that have both. The methods disagree on it if two put it in opposite orders, each by more than any stated margin, and it's otherwise too close to tell if one is within that margin. Signs are counted likewise. A percentage is null where the mean size is within the margin. Agreement between methods doesn't show that they're right.", "quantities": [{"quantity": "the level above the valence band, in eV", "methods_and_checks": ["DFT, in supercells of 120 to 224 sites, with the screened hybrid HSE06, r²SCAN with 1/ε∞ of exact exchange (DD-r²SCAN), the middle-range hybrid HISS and plain r²SCAN. Each has its own band edges and its own curves, along the line between the two charges' minima. A small v is a vacancy. HSE06's levels passed their lab check, missing 55 measured ones, mostly in Si, Ge and GaN, by 0.13 eV on average (10% of the gap), while HISS's and r²SCAN's failed it. HSE06's differences within a host missed by 0.14 eV, nearly their own mean size, its only three in oxides were about 0.4 eV too shallow, and no gate oxide or silicon nitride was checked."], "members": [{"member": "Li_Ga", "note": "Its own record has further notes.", "HSE06": 0.6, "DD-r²SCAN": 0.88, "HISS": 0.99, "r²SCAN": 0.27}, {"member": "Li_Ga–v_N", "note": "0 is never the stable charge. Its own record has further notes.", "HSE06": 1.23, "DD-r²SCAN": 1.5, "HISS": 1.7}, {"member": "Li_Ga–H_i", "HSE06": 0.55, "HISS": 0.95, "r²SCAN": 0.21}, {"member": "Li_Ga–Li_Ga", "note": "Its own record has further notes.", "DD-r²SCAN": 1.42, "HISS": 1.6}, {"member": "Li_Ga–Li_i", "note": "Its own record has further notes.", "HSE06": 0.59, "DD-r²SCAN": 0.88, "HISS": 0.99, "r²SCAN": 0.21}, {"member": "B_Ga–Li_Ga", "note": "Its own record has further notes. It's outside the gap in r²SCAN.", "HISS": 1.02, "r²SCAN": -0.07}, {"member": "Li_Ga–O_N", "HSE06": 0.72, "DD-r²SCAN": 1.01, "HISS": 1.14, "r²SCAN": 0.29}, {"member": "Li_Ga–F_i", "note": "Its own record has further notes. The search for starts, in HSE06 or r²SCAN, met a state well under its own lowest Li_Ga–F_i(0), at this charge or another, in which the host had rearranged further or another defect had formed. That state wasn't taken as a start.", "HSE06": 1.02, "DD-r²SCAN": 1.32, "HISS": 1.47, "r²SCAN": 0.54}, {"member": "Al_Ga–Li_Ga", "note": "Its own record has further notes.", "HSE06": 0.6, "DD-r²SCAN": 0.88, "HISS": 1.0, "r²SCAN": 0.26}, {"member": "Li_Ga–Si_Ga", "note": "Its own record has further notes.", "DD-r²SCAN": 1.09, "HISS": 1.23, "r²SCAN": 0.35}, {"member": "Li_Ga–P_N", "note": "0 is never the stable charge. Its own record has further notes.", "HSE06": 1.23, "DD-r²SCAN": 1.25, "HISS": 1.44}, {"member": "Li_Ga–S_N", "DD-r²SCAN": 1.09, "HISS": 1.22, "r²SCAN": 0.35}, {"member": "Li_Ga–Sc_Ga", "note": "Its own record has further notes.", "DD-r²SCAN": 0.9, "HISS": 1.0, "r²SCAN": 0.26}, {"member": "Li_Ga–Mn_Ga", "HSE06": 1.25, "HISS": 1.23}, {"member": "Fe_Ga–Li_Ga", "note": "Its own record has further notes.", "HSE06": 0.65, "HISS": 1.01, "r²SCAN": 0.26}, {"member": "Ge_Ga–Li_Ga", "note": "Its own record has further notes.", "DD-r²SCAN": 1.09, "HISS": 1.23, "r²SCAN": 0.35}, {"member": "As_N–Li_Ga", "note": "Its own record has further notes.", "HSE06": 1.34, "DD-r²SCAN": 1.37}, {"member": "In_Ga–Li_Ga", "note": "Its own record has further notes.", "HSE06": 0.6, "DD-r²SCAN": 0.88, "HISS": 1.0, "r²SCAN": 0.27}, {"member": "Li_Ga–Sn_Ga", "note": "Its own record has further notes."}]}, {"quantity": "the mean of the two charges' relaxation energies, in eV", "methods_and_checks": ["DFT, in supercells of 120 to 224 sites, with the screened hybrid HSE06, r²SCAN with 1/ε∞ of exact exchange (DD-r²SCAN), the middle-range hybrid HISS and plain r²SCAN. Each has its own band edges and its own curves, along the line between the two charges' minima. A small v is a vacancy. These missed their lab check: 20 in HSE06, mostly in GaN, were too large by 0.17 eV on average (53% of their mean), as an offset and not a factor, though changes within a host were good to 28%."], "members": [{"member": "Li_Ga", "note": "Its own record has further notes. HSE06's, DD-r²SCAN's and r²SCAN's rest on an extended curve.", "HSE06": 0.57, "DD-r²SCAN": 0.65, "HISS": 0.81, "r²SCAN": 0.24}, {"member": "Li_Ga–v_N", "note": "0 is never the stable charge. Its own record has further notes. r²SCAN's rests on an extended curve.", "HSE06": 0.95}, {"member": "Li_Ga–H_i", "note": "HSE06's, DD-r²SCAN's and r²SCAN's rest on an extended curve.", "HSE06": 0.59, "DD-r²SCAN": 0.66, "r²SCAN": 0.21}, {"member": "Li_Ga–Li_Ga", "note": "Its own record has further notes.", "HSE06": 0.99, "DD-r²SCAN": 1.01, "HISS": 1.13, "r²SCAN": 0.77}, {"member": "Li_Ga–Li_i", "note": "Its own record has further notes. HSE06's, DD-r²SCAN's and r²SCAN's rest on an extended curve.", "DD-r²SCAN": 0.75}, {"member": "B_Ga–Li_Ga", "note": "Its own record has further notes. DD-r²SCAN's and r²SCAN's rest on an extended curve. In HSE06 and HISS the relaxation energy of B_Ga–Li_Ga(-1) is from a calculated point that the curves leave out, where the carrier has partly spread. In r²SCAN the relaxation energy of B_Ga–Li_Ga(0) is from a calculated point that the curves leave out, where the carrier has partly spread.", "HSE06": 2.11, "DD-r²SCAN": 2.29, "HISS": 2.6, "r²SCAN": 1.71}, {"member": "Li_Ga–O_N", "note": "HSE06's, DD-r²SCAN's and r²SCAN's rest on an extended curve.", "HSE06": 0.72, "HISS": 0.9, "r²SCAN": 0.4}, {"member": "Li_Ga–F_i", "note": "Its own record has further notes. r²SCAN's rests on an extended curve.", "HSE06": 0.72, "DD-r²SCAN": 0.76, "HISS": 0.88, "r²SCAN": 0.51}, {"member": "Al_Ga–Li_Ga", "note": "Its own record has further notes. HSE06's, DD-r²SCAN's and r²SCAN's rest on an extended curve.", "HSE06": 0.57, "DD-r²SCAN": 0.66, "r²SCAN": 0.25}, {"member": "Li_Ga–Si_Ga", "note": "Its own record has further notes. r²SCAN's rests on an extended curve.", "DD-r²SCAN": 0.76, "HISS": 0.9, "r²SCAN": 0.46}, {"member": "Li_Ga–P_N", "note": "0 is never the stable charge. Its own record has further notes.", "HSE06": 1.45, "DD-r²SCAN": 1.53, "HISS": 1.84, "r²SCAN": 1.17}, {"member": "Li_Ga–S_N", "note": "HSE06's and r²SCAN's rest on an extended curve.", "HSE06": 0.65, "HISS": 0.81}, {"member": "Li_Ga–Sc_Ga", "note": "Its own record has further notes. HSE06's, DD-r²SCAN's and r²SCAN's rest on an extended curve.", "HSE06": 0.58, "r²SCAN": 0.27}, {"member": "Li_Ga–Mn_Ga", "HISS": 0.75}, {"member": "Fe_Ga–Li_Ga", "note": "Its own record has further notes. HSE06's, DD-r²SCAN's and r²SCAN's rest on an extended curve. In HSE06, DD-r²SCAN, HISS and r²SCAN Fe_Ga–Li_Ga(-1) changes its electronic state on the way to the conduction band, probably as its remaining hole hops to the carrier's atom.", "HSE06": 0.66, "DD-r²SCAN": 0.72, "HISS": 0.84}, {"member": "Ge_Ga–Li_Ga", "note": "Its own record has further notes. r²SCAN's rests on an extended curve.", "DD-r²SCAN": 0.76, "HISS": 0.88, "r²SCAN": 0.48}, {"member": "As_N–Li_Ga", "note": "Its own record has further notes.", "HSE06": 1.0, "DD-r²SCAN": 1.01, "HISS": 1.31}, {"member": "In_Ga–Li_Ga", "note": "Its own record has further notes. HSE06's, DD-r²SCAN's and r²SCAN's rest on an extended curve.", "HSE06": 0.57, "DD-r²SCAN": 0.66, "r²SCAN": 0.24}, {"member": "Li_Ga–Sn_Ga", "note": "Its own record has further notes. r²SCAN's rests on an extended curve.", "HSE06": 0.66, "DD-r²SCAN": 0.72, "HISS": 0.86}]}, {"quantity": "the classical barrier to capturing an electron, in eV, where the level is in the gap and the curves give one under 2.5", "methods_and_checks": ["DFT, in supercells of 120 to 224 sites, with the screened hybrid HSE06, r²SCAN with 1/ε∞ of exact exchange (DD-r²SCAN), the middle-range hybrid HISS and plain r²SCAN. Each has its own band edges and its own curves, along the line between the two charges' minima. A small v is a vacancy. These missed their lab check: half of 16 in HSE06 were 0.12 to 2.3 eV where the measured activation energy is under 0.09, so a high one doesn't show that the real capture is slow."], "members": [{"member": "Li_Ga", "note": "Its own record has further notes. HSE06's is 1.4 to 2.3, by where the extension begins. DD-r²SCAN's and HISS's rest on an extended curve. In HSE06 the range of the electron's barrier includes an extension from a point at which two orbitals seem to mix, which tends to be too high."}, {"member": "Li_Ga–v_N", "note": "0 is never the stable charge. Its own record has further notes."}, {"member": "Li_Ga–H_i"}, {"member": "Li_Ga–Li_Ga", "note": "Its own record has further notes. DD-r²SCAN's rests on an extended curve."}, {"member": "Li_Ga–Li_i", "note": "Its own record has further notes. HSE06's is over 2.5."}, {"member": "B_Ga–Li_Ga", "note": "Its own record has further notes. HSE06's, DD-r²SCAN's and HISS's rest on an extended curve.", "DD-r²SCAN": 0.04}, {"member": "Li_Ga–O_N"}, {"member": "Li_Ga–F_i", "note": "Its own record has further notes."}, {"member": "Al_Ga–Li_Ga", "note": "Its own record has further notes. HSE06's is 1.3 to 2.3, by where the extension begins. DD-r²SCAN's and HISS's rest on an extended curve. In HSE06 the range of the electron's barrier includes an extension from a point at which two orbitals seem to mix, which tends to be too high."}, {"member": "Li_Ga–Si_Ga", "note": "Its own record has further notes."}, {"member": "Li_Ga–P_N", "note": "0 is never the stable charge. Its own record has further notes.", "HSE06": 0.01, "DD-r²SCAN": 0.0, "HISS": 0.0, "r²SCAN": 0.01}, {"member": "Li_Ga–S_N"}, {"member": "Li_Ga–Sc_Ga", "note": "Its own record has further notes. HSE06's is 1.3 to over 2.5, by where the extension begins. DD-r²SCAN's and HISS's rest on an extended curve. In HSE06 the range of the electron's barrier includes an extension from a point at which two orbitals seem to mix, which tends to be too high."}, {"member": "Li_Ga–Mn_Ga", "note": "HSE06's, DD-r²SCAN's and HISS's rest on an extended curve."}, {"member": "Fe_Ga–Li_Ga", "note": "Its own record has further notes. HSE06's is 0.8 to 1.1, by whether the extension is straight or follows the carrier's eigenvalue, whose 0.8 is usually the nearer. DD-r²SCAN's and HISS's rest on an extended curve. In HSE06, DD-r²SCAN and HISS Fe_Ga–Li_Ga(-1) changes its electronic state on the way to the conduction band, probably as its remaining hole hops to the carrier's atom."}, {"member": "Ge_Ga–Li_Ga", "note": "Its own record has further notes."}, {"member": "As_N–Li_Ga", "note": "Its own record has further notes. HSE06's and DD-r²SCAN's rest on an extended curve.", "HSE06": 0.03, "HISS": 0.09}, {"member": "In_Ga–Li_Ga", "note": "Its own record has further notes. HSE06's is 1.3 to 2.1, by where the extension begins. DD-r²SCAN's and HISS's rest on an extended curve. In HSE06 the range of the electron's barrier includes an extension from a point at which two orbitals seem to mix, which tends to be too high."}, {"member": "Li_Ga–Sn_Ga", "note": "Its own record has further notes."}]}, {"quantity": "the classical barrier to capturing a hole, in eV, where the level is in the gap and the curves give one under 2.5", "methods_and_checks": ["DFT, in supercells of 120 to 224 sites, with the screened hybrid HSE06, r²SCAN with 1/ε∞ of exact exchange (DD-r²SCAN), the middle-range hybrid HISS and plain r²SCAN. Each has its own band edges and its own curves, along the line between the two charges' minima. A small v is a vacancy. These missed their lab check: half of 16 in HSE06 were 0.12 to 2.3 eV where the measured activation energy is under 0.09, so a high one doesn't show that the real capture is slow."], "members": [{"member": "Li_Ga", "note": "Its own record has further notes. HSE06's, DD-r²SCAN's, HISS's and r²SCAN's rest on an extended curve.", "HSE06": 0.01, "DD-r²SCAN": 0.06, "HISS": 0.03, "r²SCAN": 0.0}, {"member": "Li_Ga–v_N", "note": "0 is never the stable charge. Its own record has further notes. HSE06's, DD-r²SCAN's, HISS's and r²SCAN's rest on an extended curve.", "HSE06": 0.05, "r²SCAN": 0.0}, {"member": "Li_Ga–H_i", "note": "HSE06's, DD-r²SCAN's, HISS's and r²SCAN's rest on an extended curve.", "HSE06": 0.0, "DD-r²SCAN": 0.04, "HISS": 0.02, "r²SCAN": 0.0}, {"member": "Li_Ga–Li_Ga", "note": "Its own record has further notes.", "HSE06": 0.05, "DD-r²SCAN": 0.09, "HISS": 0.07, "r²SCAN": 0.0}, {"member": "Li_Ga–Li_i", "note": "Its own record has further notes. HSE06's, DD-r²SCAN's, HISS's and r²SCAN's rest on an extended curve.", "HSE06": 0.0, "DD-r²SCAN": 0.01, "HISS": 0.0, "r²SCAN": 0.0}, {"member": "B_Ga–Li_Ga", "note": "Its own record has further notes."}, {"member": "Li_Ga–O_N", "note": "HSE06's, DD-r²SCAN's, HISS's and r²SCAN's rest on an extended curve.", "HSE06": 0.01, "DD-r²SCAN": 0.05, "HISS": 0.04, "r²SCAN": 0.0}, {"member": "Li_Ga–F_i", "note": "Its own record has further notes. HSE06's, DD-r²SCAN's, HISS's and r²SCAN's rest on an extended curve.", "HSE06": 0.08, "r²SCAN": 0.02}, {"member": "Al_Ga–Li_Ga", "note": "Its own record has further notes. HSE06's, DD-r²SCAN's, HISS's and r²SCAN's rest on an extended curve.", "HSE06": 0.01, "DD-r²SCAN": 0.05, "HISS": 0.03, "r²SCAN": 0.0}, {"member": "Li_Ga–Si_Ga", "note": "Its own record has further notes. HSE06's, HISS's and r²SCAN's rest on an extended curve.", "HSE06": 0.02, "HISS": 0.06, "r²SCAN": 0.0}, {"member": "Li_Ga–P_N", "note": "0 is never the stable charge. Its own record has further notes. HSE06's is not found, as the level stops moving."}, {"member": "Li_Ga–S_N", "note": "HSE06's, DD-r²SCAN's, HISS's and r²SCAN's rest on an extended curve.", "HSE06": 0.02, "DD-r²SCAN": 0.09, "HISS": 0.08, "r²SCAN": 0.0}, {"member": "Li_Ga–Sc_Ga", "note": "Its own record has further notes. HSE06's, DD-r²SCAN's, HISS's and r²SCAN's rest on an extended curve.", "HSE06": 0.01, "DD-r²SCAN": 0.05, "HISS": 0.03, "r²SCAN": 0.0}, {"member": "Li_Ga–Mn_Ga", "note": "DD-r²SCAN's rests on an extended curve."}, {"member": "Fe_Ga–Li_Ga", "note": "Its own record has further notes. HSE06's, DD-r²SCAN's, HISS's and r²SCAN's rest on an extended curve.", "HSE06": 0.0, "DD-r²SCAN": 0.04, "HISS": 0.02, "r²SCAN": 0.0}, {"member": "Ge_Ga–Li_Ga", "note": "Its own record has further notes. HSE06's, DD-r²SCAN's, HISS's and r²SCAN's rest on an extended curve.", "HSE06": 0.01, "DD-r²SCAN": 0.07, "HISS": 0.06, "r²SCAN": 0.0}, {"member": "As_N–Li_Ga", "note": "Its own record has further notes. HSE06's is not found, as the level stops moving."}, {"member": "In_Ga–Li_Ga", "note": "Its own record has further notes. HSE06's, DD-r²SCAN's, HISS's and r²SCAN's rest on an extended curve.", "HSE06": 0.01, "DD-r²SCAN": 0.06, "HISS": 0.03, "r²SCAN": 0.01}, {"member": "Li_Ga–Sn_Ga", "note": "Its own record has further notes. HSE06's, HISS's and r²SCAN's rest on an extended curve.", "HSE06": 0.03, "HISS": 0.07, "r²SCAN": 0.01}]}]}